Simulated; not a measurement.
{"formula": "HfZr3Pt2", "space_group": "P4mm", "property": "optical response and colour of a metal", "method": {"name": "r²SCAN", "program": "dft", "known_error": "In our tests on 21 metals, its reflectance near 633 nm missed the measured one by 4 percentage points in the median, but by 19 to 28 in copper, TiN and AuAl₂, and in an earlier test by 38 in VN."}, "notes": ["The spectrum is that of independent particles, without local fields or spin–orbit coupling. The free electrons' damping isn't calculated, but taken as 0.1 eV. The transitions between bands are smeared by 0.1 eV, and their lifetimes, which would smooth peaks and dips, are left out.", "A reflectance is a flat surface's at normal incidence, and the colour is that of its mirror reflection in daylight. They and ε are means over polarisations. The film is free-standing and has that mean ε, and the sunlight is AM1.5G. The sphere is far smaller than the wavelength, and a value for a range is a mean over photon energy.", "The lowest plasmon is taken as the first energy at which ε₁ rises through zero with an ε₂ under 2, or under 5 if that zero is sharp. The strongest peak of energy loss can lie far higher. Over 8 eV ε₁ often grazes zero, so the plasmon can be many eV wide, and another zero could have counted. Its energy hasn't been tested against measurement."], "structure": {"cell": {"a": 3.355, "c": 10.535}, "sites": [["Hf", "1a", 0, 0, 0], ["Zr", "1a", 0, 0, 0.3104], ["Zr", "1b", 0.5, 0.5, 0.4998], ["Zr", "1b", 0.5, 0.5, 0.8138], ["Pt", "1a", 0, 0, 0.6549], ["Pt", "1b", 0.5, 0.5, 0.1511]], "relaxed_in": "r²SCAN", "starting_structure": "a calculated one from the Open Quantum Materials Database"}, "values": {"unscreened_plasma_energy_of_free_electrons_eV": 4.95, "least_unscreened_plasma_energy_over_polarisations_eV": 4.48, "polarisation_of_plasmon_and_onset": "across c", "lowest_plasmon_eV": 12.77, "interband_onset_eV": null, "reflectance_percent": {"450 nm": 57, "550 nm": 59, "633 nm": 63, "650 nm": 62}, "permittivity_at_633_nm": {"ε1": -4.4, "ε2": 31}, "interband_ε2": {"0.5 eV": 31, "0.75 eV": 37, "1 eV": 39, "1.25 eV": 29, "1.5 eV": 31, "2 eV": 30, "3 eV": 15, "5 eV": 15}, "plasmonic_quality_−ε1/ε2_at_633_nm": 0.14, "colour_CIELAB": {"L*": 82, "a*": 3, "b*": 3, "C*": 4}, "sunlight_absorbed_by_an_opaque_piece_percent": 38, "daylight_through_a_10_nm_film_percent": 19, "width_of_hyperbolic_range_eV": 0.0, "absorption_of_a_small_sphere_in_water_um2_per_um3": {"400 to 700 nm": 14, "700 to 1350 nm": 4.3}, "mean_interband_ε2_from_800_to_2500_nm": 34}, "ground_state": {"method": "r²SCAN", "program": "dft", "energy_above_hull_meV_per_atom": 49, "magnetic_order": "none"}, "notes_on_the_results": {"notes": ["The free electrons' plasma energy is 4.95 eV (5.2 across c and 4.5 along c). The plasmon is given for light polarised across c, where the crystal conducts best. That polarisation's ε₁ first rises through zero at 0.80 eV, but with an ε₂ of 35 that is too damped to count as a plasmon. The lowest zero that is sharp, or has little loss, is the plasmon at 12.77 eV.", "Up to 8 eV, the mean ε₂ of the transitions between bands has local peaks of 41 at 0.9 eV and 15 at 4.9 eV. For light polarised across c, the ε₂ of the transitions between bands is already over 1 at 0.3 eV, the lowest energy that is looked at, so no onset is given. A clear window, in which it stays under 1 just above the plasmon, is looked for only where the plasmon lies under 5 eV.", "At 633 nm, depending on the polarisation, it reflects 65% across c and 59% along c, a contrast of 6 points.", "Between 0.5 and 5 eV, a small sphere of it in water absorbs with its most prominent peak at 3.71 eV, where its cross-section for each volume is 51 μm² per μm³ and ε is −2.5 + 6.8i for the polarisation that absorbs most. The sphere's plasmon needs ε₁ near −3.5 and a small ε₂.", "From 0.80 eV to 1.56 eV, ε₁ is negative for one polarisation and positive for another, and that is the widest of several such stretches. But to count as hyperbolic it has to be larger in size than ε₂ in both, and no such range is 0.05 eV wide. Within that stretch it comes nearest at 1.32 eV, where ε is 8.2 + 34i across c and −9.6 + 23i along c."]}, "run_times": {"this_property": ["r²SCAN single point with independent-particle optics (6 atoms, 486 k-points, 116 bands, k·p interpolation between the k-points): 93 s on 4 vCPUs (AMD EPYC)."]}}